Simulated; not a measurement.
{"formula": "SrSn2As2", "space_group": "R-3m", "property": "electric field gradients and quadrupole couplings", "method": {"name": "r²SCAN+rVV10", "program": "dft", "known_error": "In our tests on 74 crystals, 83 quadrupole couplings of various elements lay typically 10% from the measured ones, and within 25% four times in five, though small ones can be far off."}, "notes": ["The gradients are for atoms at rest. Vzz is the tensor's principal value of largest size. A coupling is the size of eQVzz/h, for the isotope's tabulated quadrupole moment Q (Stone, IAEA, INDC(NDS)-0833, 2021).", "Spin–orbit coupling is left out, which can move the gradients at and beside Sn. In our tests it moved some heavy elements' by next to nothing, and Bi's in Bi₂Se₃ by over half."], "caution": "Some of these results are doubtful; see the notes after them.", "structure": {"cell": {"a": 4.225, "c": 26.698}, "sites": [["Sr", "3a", 0, 0, 0], ["Sn", "6c", 0, 0, 0.2088], ["As", "6c", 0, 0, 0.4071]], "relaxed_in": "r²SCAN+rVV10", "starting_structure": "a measured one from the Crystallography Open Database"}, "values": {"sites": {"Sr": {"Vzz_1e21_V_per_m2": 0.0}, "Sn": {"Vzz_1e21_V_per_m2": -7.17, "asymmetry": 0.0}, "As": {"Vzz_1e21_V_per_m2": -6.69, "asymmetry": 0.0, "Vzz_axis": "along c", "isotope": "75As", "quadrupole_coupling_size_MHz": 50.3, "highest_NQR_line_MHz": 25.2}}}, "ground_state": {"method": "r²SCAN+rVV10", "program": "dft", "energy_above_hull_meV_per_atom": 0, "magnetic_order": "none"}, "notes_on_the_results": {"notes": ["By Löwdin's projections, As's p orbital along the axis of Vzz holds 1.34 electrons, and the two across it 1.23 each on average. These counts move charge from anions to cations, so they compare only between sites with like neighbours, and to about 0.03 electron. So small an imbalance says little about the gradient.", "At Sr, Vzz is under 0.005 in size, and is counted as zero.", "At Sn, a coarser mesh of k-points may change the gradient by up to a quarter, or by 0.04 × 10²¹ V/m² where it is small.", "The remaining notes are on the crystal's structure and ground state.", "The ground state's bands, in r²SCAN+rVV10, touch or overlap only slightly, and that functional can close a real gap."]}, "run_times": {"this_property": ["r²SCAN+rVV10 single point with electric field gradients (5 atoms, 3,267 k-points): 10 s on 16 vCPUs (AMD EPYC).", "r²SCAN+rVV10 single point with electric field gradients (5 atoms, 1,350 k-points): 10 s on 4 vCPUs (AMD EPYC).", "r²SCAN+rVV10 single point (5 atoms, 722 k-points): 8 s on 4 vCPUs (AMD EPYC).", "Together these used 3.9 vCPU-minutes."]}}